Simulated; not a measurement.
{"material": "amorphous SiO₂/largely crystalline HfO₂ with an oxide layer of 50% Al and 50% Na", "family": "dipole layers between amorphous silica and largely crystalline hafnia", "design": {"dopant": "Na", "codopant": "Al", "share": 50}, "added_cations_1e14_per_cm2": {"Al": 3.63, "Na": 3.63}, "method": "Learned potentials made this structure. NEP89 quenched the two films, and PET-MAD relaxed them, and then, with every mass set to 25 u, melted the middle of the stack at 5000 K, held it at 3200 K for 4.5 ps, cooled it to 1400 K in 9 ps and then to 100 K, and relaxed it. r²SCAN at 500 eV (PAW, Γ point, dipole correction) then relaxed it for up to 12 steps, towards 0.12 eV/Å. Atoms tagged 0 stayed where the potentials put them, and those tagged 2 moved as one body. The undoped stacks' and crystalline oxides' values were calculated beforehand in the DFT code, with the same PAW files. A threshold shift is the vacuum step of a blank, which is the same stack with a layer of HfO₂, less this stack's.", "check_against_measurements": "This method missed its check: for six elements, differences between mean shifts were 0.32 V off, where 0.25 was allowed and predicting no change gives 0.44. That supports a large change's direction, and not its size. The other quantities are unchecked. Measured with Al alone, in other stacks: +40 mV for each 10¹⁴/cm² (Suarez-Segovia et al., IEEE Electron Device Letters), and +0.12 V for 0.56 nm of its oxide (Zheng et al., IEEE Transactions on Electron Devices, 2022). No measured shift was compared for Na.", "limits": "There is no silicon channel, gate metal or fixed charge, and the layer was put at the interface by hand. The potentials have no explicit long-range electrostatics. PET-MAD's energies favour large dipoles more than r²SCAN's do, so it probably exaggerates differences between layers. The slab's free faces can set its gap. The melt's height is fixed by an assumed volume for each oxide, which the added thickness mostly repeats.", "note": "This is one small glass. Its step scatters from glass to glass by 0.6 to 1.2 V, depending on the layer, so only the mean of many is a prediction. A state's shares are as the DFT code divides it among the atoms, and another division would give other shares.", "zero_of_the_shifts": "The blank only adds HfO₂ to HfO₂, which should shift nothing, yet its vacuum step lies 0.26 ± 0.05 V from that of the stack with no layer, for an unknown cause. So the zero of these shifts is unsure by about that much, and those from the blank were mostly more negative than the measured ones.", "threshold_shift_of_all_cells_V": {"mean": -0.811, "standard_error": 0.077, "cells": 125, "mean_from_the_stack_with_no_layer": -0.545}, "r2SCAN": {"vacuum_step_hafnia_less_silica_eV": -1.535, "slab_gap_eV": 3.546, "highest_filled_state_shares": {"O": 0.95, "Si": 0.03, "Hf": 0.0, "Na": 0.02, "Al": 0.0}, "lowest_empty_state_shares": {"O": 0.47, "Si": 0.0, "Hf": 0.52, "Na": 0.0, "Al": 0.0}, "threshold_shift_V": -0.125, "largest_force_left_eV_per_angstrom": 0.116, "dopants": {"Al": {"effective_coordination_number": 4.53, "oxygen_bond_angstrom": 1.809, "share_of_its_oxygens_on_Si": 0.25, "share_of_its_oxygens_on_Hf": 0.75}, "Na": {"effective_coordination_number": 3.98, "oxygen_bond_angstrom": 2.334, "share_of_its_oxygens_on_Si": 0.5, "share_of_its_oxygens_on_Hf": 0.5}}, "Si_O_Si_bridges": 45, "oxygens_on_one_Si": 7, "O_O_bonds": 0}, "structure_from_the_learned_potentials": {"cell_angstrom": [10.5, 10.5, 28.0], "elements": "O O O O O O Si O O O O Si O Si O O O O O O Si Si O O O Si O O Si Si O O Si O O O Si Si O O O Si O Si O Si O O O O O Si Si Si O O Si Si O Si O Si O Si O O O Si O O O Si O Hf Hf O O Hf O Hf Hf O O Hf O O Hf O O O O O Hf Hf Hf O O O O O O Hf O Hf O O O Hf O Hf O Hf Hf Hf O O Hf O O O O O O Hf O O O O O O O O Hf O O O Hf Hf O O Hf Hf O O O O Na Al Na Na Al O O Na O Al O Al O O", "tags": "0111001010010010101010111001010000101100101101000110011100100100110111011222112211222222211111112221222212221112211111212111122211211221212221111111111111111111", "positions_angstrom": [[5.513, 0.102, 5.452], [9.628, 0.899, 9.833], [5.392, 8.593, 15.011], [6.238, 6.868, 10.068], [1.048, 9.253, 6.215], [4.401, 6.578, 8.34], [4.333, 3.556, 9.585], [0.268, 1.223, 5.41], [5.539, 1.007, 12.471], [9.171, 1.807, 7.396], [7.974, 6.078, 5.282], [4.225, 1.918, 12.184], [6.774, 4.021, 6.261], [9.333, 6.546, 8.024], [8.106, 0.716, 11.912], [2.059, 8.61, 8.529], [9.13, 9.076, 10.835], [5.366, 3.629, 8.342], [9.536, 6.678, 9.656], [2.837, 3.448, 8.902], [5.088, 7.695, 9.286], [8.251, 4.642, 6.061], [4.561, 4.83, 10.53], [0.327, 6.567, 12.075], [7.123, 4.533, 11.24], [6.03, 10.327, 8.466], [4.247, 4.987, 6.298], [6.358, 0.18, 10.006], [10.263, 1.562, 8.549], [2.321, 8.058, 10.037], [8.074, 7.434, 7.469], [4.642, 2.486, 6.043], [9.298, 1.867, 5.776], [9.106, 3.44, 5.339], [0.226, 0.328, 12.208], [2.879, 0.58, 5.95], [6.62, 0.102, 11.619], [1.629, 5.711, 11.661], [4.71, 0.629, 7.925], [7.489, 8.835, 5.355], [2.922, 0.965, 12.6], [4.408, 0.924, 6.335], [2.444, 6.5, 10.51], [1.36, 1.49, 12.299], [7.22, 0.104, 7.412], [3.369, 4.366, 14.012], [5.75, 8.758, 8.228], [9.016, 5.047, 7.45], [2.831, 7.26, 6.394], [1.604, 1.966, 10.76], [0.955, 8.516, 10.769], [1.318, 0.357, 6.331], [1.547, 7.996, 7.121], [1.515, 3.275, 9.833], [2.412, 5.226, 12.989], [1.064, 4.437, 10.839], [7.268, 7.373, 6.036], [4.265, 6.544, 6.718], [6.412, 9.141, 12.217], [5.257, 3.793, 6.73], [1.049, 0.831, 7.868], [5.922, 5.555, 11.092], [5.643, 7.14, 6.076], [7.098, 10.354, 5.8], [4.377, 2.291, 10.616], [3.938, 8.467, 10.222], [0.276, 7.023, 7.404], [9.462, 0.086, 11.22], [5.568, 6.437, 12.4], [0.2, 3.091, 8.916], [8.124, 0.929, 5.138], [9.928, 7.623, 11.056], [1.87, 1.832, 18.282], [0.545, 1.834, 22.431], [0.546, 7.089, 22.429], [5.798, 2.987, 22.853], [3.798, 10.085, 16.947], [4.361, 6.236, 18.742], [9.3, 8.238, 22.854], [9.297, 9.674, 21.325], [0.37, 0.447, 18.623], [9.081, 1.455, 17.95], [2.291, 8.236, 22.855], [7.545, 7.09, 22.434], [7.545, 0.585, 20.845], [4.045, 0.584, 20.842], [2.296, 4.423, 21.332], [5.796, 8.238, 22.862], [9.296, 5.796, 22.803], [5.941, 4.555, 19.221], [6.85, 0.732, 15.998], [1.041, 7.207, 16.972], [2.508, 8.566, 17.521], [5.921, 9.651, 16.61], [7.74, 2.412, 19.14], [9.353, 6.794, 18.27], [7.549, 3.311, 21.038], [4.046, 5.836, 20.847], [0.549, 5.827, 20.85], [4.194, 2.243, 17.257], [0.547, 3.302, 21.04], [4.045, 7.087, 22.434], [5.793, 0.547, 22.799], [2.295, 9.672, 21.324], [7.145, 3.098, 17.297], [0.546, 8.551, 21.031], [2.299, 5.794, 22.804], [5.797, 4.427, 21.328], [7.323, 6.829, 14.239], [4.046, 0.739, 18.647], [9.238, 2.469, 15.285], [5.795, 9.675, 21.33], [9.3, 4.425, 21.331], [7.549, 5.83, 18.607], [2.203, 4.535, 19.134], [8.891, 4.206, 19.223], [0.206, 3.69, 14.933], [5.775, 2.044, 19.16], [2.294, 2.984, 22.86], [0.636, 9.734, 17.039], [4.046, 3.31, 21.043], [6.095, 7.132, 19.071], [4.219, 4.678, 17.444], [0.765, 5.911, 18.493], [4.454, 5.308, 14.694], [9.295, 0.544, 22.798], [4.047, 8.558, 21.045], [0.545, 0.577, 20.846], [2.476, 7.125, 18.984], [0.664, 4.424, 16.958], [7.545, 5.837, 20.85], [9.509, 9.659, 19.271], [9.679, 8.271, 16.749], [9.296, 2.986, 22.858], [5.794, 5.796, 22.802], [4.219, 7.422, 17.056], [7.546, 1.841, 22.427], [2.514, 3.494, 17.367], [7.545, 8.558, 21.043], [2.294, 0.542, 22.796], [4.045, 1.837, 22.428], [5.678, 6.642, 15.444], [2.317, 9.877, 19.149], [9.804, 7.801, 14.912], [8.622, 7.189, 12.174], [0.866, 2.612, 13.319], [8.951, 4.36, 10.035], [9.088, 6.643, 13.853], [4.303, 9.483, 13.272], [7.518, 8.905, 18.949], [8.102, 1.854, 16.408], [9.607, 4.998, 14.079], [4.148, 3.208, 13.147], [7.814, 3.496, 13.152], [2.411, 3.723, 15.196], [5.441, 3.371, 17.87], [6.8, 5.778, 16.8], [6.913, 7.535, 12.627], [5.587, 9.94, 18.797], [7.693, 8.687, 16.838]]}, "structure_after_r2SCAN": {"cell_angstrom": [10.5, 10.5, 28.0], "elements": "O O O O O O Si O O O O Si O Si O O O O O O Si Si O O O Si O O Si Si O O Si O O O Si Si O O O Si O Si O Si O O O O O Si Si Si O O Si Si O Si O Si O Si O O O Si O O O Si O Hf Hf O O Hf O Hf Hf O O Hf O O Hf O O O O O Hf Hf Hf O O O O O O Hf O Hf O O O Hf O Hf O Hf Hf Hf O O Hf O O O O O O Hf O O O O O O O O Hf O O O Hf Hf O O Hf Hf O O O O Na Al Na Na Al O O Na O Al O Al O O", "tags": "0111001010010010101010111001010000101100101101000110011100100100110111011222112211222222211111112221222212221112211111212111122211211221212221111111111111111111", "positions_angstrom": [[5.513, 0.102, 5.452], [9.565, 0.994, 9.841], [6.057, 8.089, 14.487], [6.255, 6.782, 10.016], [1.048, 9.253, 6.215], [4.401, 6.578, 8.34], [4.349, 3.506, 9.584], [0.268, 1.223, 5.41], [5.629, 0.868, 12.389], [9.171, 1.807, 7.396], [7.974, 6.078, 5.282], [4.28, 1.63, 11.96], [6.774, 4.021, 6.261], [9.333, 6.546, 8.024], [8.187, 0.513, 11.929], [2.059, 8.61, 8.529], [9.248, 9.046, 10.481], [5.366, 3.629, 8.342], [9.562, 6.594, 9.647], [2.837, 3.448, 8.902], [5.132, 7.661, 9.28], [8.251, 4.642, 6.061], [4.633, 4.728, 10.6], [0.309, 6.391, 12.034], [7.216, 4.561, 11.266], [6.03, 10.327, 8.466], [4.247, 4.987, 6.298], [6.433, 0.182, 9.968], [10.263, 1.562, 8.549], [2.335, 7.952, 10.005], [8.074, 7.434, 7.469], [4.642, 2.486, 6.043], [9.298, 1.867, 5.776], [9.106, 3.44, 5.339], [0.288, 0.134, 12.065], [2.879, 0.58, 5.95], [6.705, -0.034, 11.561], [1.665, 5.575, 11.639], [4.71, 0.629, 7.925], [7.489, 8.835, 5.355], [3.029, 0.59, 12.274], [4.408, 0.924, 6.335], [2.407, 6.367, 10.428], [1.496, 1.206, 12.092], [7.22, 0.104, 7.412], [3.514, 4.115, 13.782], [5.75, 8.758, 8.228], [9.016, 5.047, 7.45], [2.831, 7.26, 6.394], [1.64, 1.763, 10.569], [1.025, 8.383, 10.836], [1.318, 0.357, 6.331], [1.547, 7.996, 7.121], [1.536, 3.173, 9.809], [2.559, 5.179, 12.947], [1.143, 4.232, 10.937], [7.268, 7.373, 6.036], [4.265, 6.544, 6.718], [6.491, 8.963, 11.983], [5.257, 3.793, 6.73], [1.049, 0.831, 7.868], [5.988, 5.542, 11.111], [5.643, 7.14, 6.076], [7.098, 10.354, 5.8], [4.45, 2.121, 10.43], [3.944, 8.356, 10.256], [0.276, 7.023, 7.404], [9.491, -0.006, 11.104], [5.648, 6.457, 12.417], [0.22, 3.096, 8.884], [8.124, 0.929, 5.138], [9.95, 7.611, 10.977], [2.256, 1.351, 17.969], [0.959, 1.317, 22.08], [0.96, 6.572, 22.078], [6.212, 2.47, 22.502], [4.217, 9.603, 16.565], [4.804, 5.764, 18.406], [9.714, 7.721, 22.503], [9.711, 9.157, 20.974], [0.783, -0.032, 18.284], [9.459, 0.932, 17.631], [2.705, 7.719, 22.504], [7.959, 6.573, 22.083], [7.959, 0.068, 20.494], [4.459, 0.067, 20.491], [2.71, 3.906, 20.981], [6.21, 7.721, 22.511], [9.71, 5.279, 22.452], [6.347, 4.046, 18.882], [7.26, 0.172, 15.702], [1.423, 6.759, 16.678], [2.918, 8.105, 17.17], [6.317, 9.099, 16.244], [8.104, 1.898, 18.794], [9.753, 6.303, 17.989], [7.963, 2.794, 20.687], [4.46, 5.319, 20.496], [0.963, 5.31, 20.499], [4.557, 1.784, 16.93], [0.961, 2.784, 20.689], [4.459, 6.57, 22.083], [6.207, 0.03, 22.448], [2.709, 9.155, 20.973], [7.501, 2.558, 16.96], [0.96, 8.034, 20.68], [2.712, 5.277, 22.453], [6.211, 3.91, 20.977], [7.699, 6.177, 13.983], [4.464, 0.25, 18.291], [9.557, 2.068, 15.012], [6.209, 9.158, 20.979], [9.714, 3.908, 20.98], [7.97, 5.323, 18.268], [2.618, 4.063, 18.831], [9.267, 3.686, 18.879], [0.466, 3.354, 14.737], [6.134, 1.548, 18.837], [2.708, 2.466, 22.509], [1.087, 9.297, 16.698], [4.46, 2.793, 20.692], [6.529, 6.637, 18.758], [4.592, 4.211, 17.129], [1.161, 5.451, 18.195], [4.8, 4.803, 14.406], [9.709, 0.027, 22.447], [4.461, 8.041, 20.694], [0.959, 0.06, 20.495], [2.95, 6.657, 18.608], [0.972, 3.972, 16.784], [7.959, 5.32, 20.499], [9.943, 9.106, 18.881], [10.076, 7.843, 16.53], [9.71, 2.469, 22.506], [6.208, 5.279, 22.451], [4.727, 6.998, 16.657], [7.96, 1.324, 22.076], [2.879, 3.033, 17.081], [7.959, 8.041, 20.692], [2.708, 0.025, 22.445], [4.459, 1.32, 22.077], [6.05, 6.09, 15.152], [2.738, 9.385, 18.798], [10.13, 7.446, 14.698], [8.76, 7.402, 12.189], [1.176, 2.333, 13.16], [8.918, 4.254, 9.941], [9.476, 6.351, 13.52], [4.357, 8.63, 12.681], [7.904, 8.429, 18.626], [8.471, 1.336, 16.084], [9.94, 4.684, 13.873], [4.05, 2.938, 12.838], [7.851, 3.73, 13.257], [2.648, 3.469, 15.011], [5.815, 2.894, 17.528], [7.133, 5.185, 16.505], [7.026, 7.536, 12.874], [5.981, 9.432, 18.44], [8.042, 8.114, 16.557]]}, "run_times": ["melt and quench of 2 cells with the learned potential PET-MAD, 64 runs (160 atoms): 2,497 to 6,176 s each on 4 vCPUs (AMD EPYC, Intel Xeon).", "r²SCAN relaxation, 125 runs (160 atoms): 102 to 936 s each on 16 vCPUs (AMD EPYC, Intel Xeon).", "HSE06 single point, 4 runs (160 atoms): 386 to 855 s each on 16 vCPUs (AMD EPYC, Intel Xeon)."]}